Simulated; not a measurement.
{"series": "Selective deposition: AlHMe₂ [hydridodimethylaluminium] on each surface", "what_changes": "the surface", "about": "These values are gathered from the members' own records, and the series may have further members that aren't given here. A pair of members is compared in the methods that have both. The methods disagree on it if two put it in opposite orders, each by more than any stated margin, and it's otherwise too close to tell if one is within that margin. Signs are counted likewise. A percentage is null where the mean size is within the margin. Agreement between methods doesn't show that they're right.", "quantities": [{"quantity": "the whole molecule's adsorption energy, in eV", "methods_and_checks": ["Plane-wave PAW DFT on slabs in the DFT code. Learned potentials proposed the structures, r²SCAN+rVV10 converged them, and any other method is a single point on those. Energies have no zero-point terms. The fastest of the searched reactions is taken for each member, by transition-state theory at 250 °C and 10 Pa, so its sort can change along the series. No rate can exceed the gas's collisions with a site. A star marks what is bound to the surface, and an amorphous face is one small patch, whose sites may not be typical. A product can fall back until its by-product leaves, or until a further step uses it up, which is assumed to take a second. An H atom that splits off an arriving molecule on a metal is assumed not to return. This method's transition states missed our check against measurements: r²SCAN+rVV10 put 18 of 19, mostly of small molecules on silicon and metals, lower against the gas than experiments do, and was off by 0.38 eV on average (76% of their mean size, or 3.7 decades in a rate at 250 °C), and rev-vdW-DF2 by 0.30 eV (59%). A second check judged r²SCAN+rVV10's mean errors by pass marks that we fixed beforehand. Its measurements are mostly of small molecules, and its desorptions mostly of weakly bound ones, near 200 K. The 55 free-energy barriers to desorption from metals were 22% off, mostly too high, which passes, but is no better than guessing one value for all (rev-vdW-DF2 was 30% off, mostly too low, and misses). Without Au and Ag r²SCAN+rVV10's error is 32%, which would miss. The 31 on bare oxides and graphite were 18% off, which passes (rev-vdW-DF2 was 29% off, and misses). The 20 prefactors of desorption were 1.5 decades off, mostly too high, which only just passes, but is no better than guessing one value for all. The 16 free-energy barriers to a first reaction on metals were 26% off, mostly too low, which misses (rev-vdW-DF2 was 26% off, mostly too low, and misses). The 14 free-energy barriers to a layer's decomposition on metals were 51% off, mostly too high, which misses, and is no better than guessing one value for all (rev-vdW-DF2 was 50% off, and misses). The worst was four times too high, in a perfect layer that left its fragments no free site, and 3 more layers gave no value. The 10 chances that a precursor reacts at a collision were 4.2 decades off, too high in 8, which misses, and is no better than guessing one value for all (rev-vdW-DF2 was 4.0 decades off, too high in 8, and misses). About half of those references are our estimates from the dose that saturates a face, whereas the calculation is for its best site. The 12 chances that H₂ or CH₄ reacts at a collision with a metal were 1.6 decades off, too high in 12, which passes (rev-vdW-DF2 was 1.0 decades off, too high in 10, and passes). The 43 full layers' densities were 27% off, which misses. On metals the outcome was right for 42 of 43 molecules that react on heating, and 18 of 27 that leave whole, which misses. Another 5 of its slowest cases hadn't ended. No rate was checked for a precursor of Mo, Ru or Hf, on a native oxide, or for any precursor on a layer. These are calculated steps on ideal slabs, and no forecast of whether or where a film grows, even where the methods agree. A rule that we built on such steps called 22 of 50 published cases of selective deposition rightly (44%), where always saying “no selectivity” gets 25."], "members": [{"member": "amorphous SiO₂ with 4.1 OH per nm²", "note": "No result was reached for exchange of its H with the face's O–H, which might be fast.", "r²SCAN+rVV10": -1.38, "rev-vdW-DF2": -1.2, "optB88-vdW": -1.3, "HSE06-D3(BJ)": -1.37, "ωB97M-V": -1.26}, {"member": "amorphous Si₃N₄ with 4.3 NH₂ and 4.3 NH per nm²", "r²SCAN+rVV10": -1.87, "rev-vdW-DF2": -1.7, "optB88-vdW": -1.84, "HSE06-D3(BJ)": -1.98, "ωB97M-V": -1.88}, {"member": "bare Cu(111)", "r²SCAN+rVV10": -1.75, "rev-vdW-DF2": -1.38, "optB88-vdW": -1.37}, {"member": "bare Ru(0001)", "r²SCAN+rVV10": -2.99, "rev-vdW-DF2": -2.5, "optB88-vdW": -2.35}, {"member": "bare TiN(100)", "r²SCAN+rVV10": -2.58, "rev-vdW-DF2": -2.23, "optB88-vdW": -2.31}, {"member": "methylated amorphous SiO₂ (a model of SiOCH), with 2.8 Si–CH₃ and 1.4 OH per nm²", "r²SCAN+rVV10": -1.13, "rev-vdW-DF2": -1.01, "optB88-vdW": -1.14, "HSE06-D3(BJ)": -1.16, "ωB97M-V": -1.11}], "agreement": {"margin": 0.03, "all methods": {"on_each_member's_sign": {"agree": 6, "disagree": 0}, "on_each_pair's_order": {"agree": 15, "disagree": 0}}, "rev-vdW-DF2 against r²SCAN+rVV10": {"on_each_member's_sign": {"agree": 6, "disagree": 0}, "on_each_pair's_order": {"agree": 15, "disagree": 0}, "mean_difference": 0.28, "mean_absolute_difference_as_percent_of_the_mean_size": 14.4, "mean_absolute_difference_in_changes_between_members_as_percent_of_their_mean_size": 20.1}, "optB88-vdW against r²SCAN+rVV10": {"on_each_member's_sign": {"agree": 6, "disagree": 0}, "on_each_pair's_order": {"agree": 15, "disagree": 0}, "mean_difference": 0.232, "mean_absolute_difference_as_percent_of_the_mean_size": 12.1, "mean_absolute_difference_in_changes_between_members_as_percent_of_their_mean_size": 34.5}, "HSE06-D3(BJ) against r²SCAN+rVV10": {"on_each_member's_sign": {"agree": 3, "disagree": 0}, "on_each_pair's_order": {"agree": 3, "disagree": 0}, "mean_difference": -0.0433, "mean_absolute_difference_as_percent_of_the_mean_size": 3.4, "mean_absolute_difference_in_changes_between_members_as_percent_of_their_mean_size": 16.2}, "ωB97M-V against r²SCAN+rVV10": {"on_each_member's_sign": {"agree": 3, "disagree": 0}, "on_each_pair's_order": {"agree": 3, "disagree": 0}, "mean_difference": 0.0433, "mean_absolute_difference_as_percent_of_the_mean_size": 3.4, "mean_absolute_difference_in_changes_between_members_as_percent_of_their_mean_size": 17.6}}}, {"quantity": "the energy of the fastest reaction's top, from the reactants, in eV", "methods_and_checks": ["Plane-wave PAW DFT on slabs in the DFT code. Learned potentials proposed the structures, r²SCAN+rVV10 converged them, and any other method is a single point on those. Energies have no zero-point terms. The fastest of the searched reactions is taken for each member, by transition-state theory at 250 °C and 10 Pa, so its sort can change along the series. No rate can exceed the gas's collisions with a site. A star marks what is bound to the surface, and an amorphous face is one small patch, whose sites may not be typical. A product can fall back until its by-product leaves, or until a further step uses it up, which is assumed to take a second. An H atom that splits off an arriving molecule on a metal is assumed not to return. This method's transition states missed our check against measurements: r²SCAN+rVV10 put 18 of 19, mostly of small molecules on silicon and metals, lower against the gas than experiments do, and was off by 0.38 eV on average (76% of their mean size, or 3.7 decades in a rate at 250 °C), and rev-vdW-DF2 by 0.30 eV (59%). A second check judged r²SCAN+rVV10's mean errors by pass marks that we fixed beforehand. Its measurements are mostly of small molecules, and its desorptions mostly of weakly bound ones, near 200 K. The 55 free-energy barriers to desorption from metals were 22% off, mostly too high, which passes, but is no better than guessing one value for all (rev-vdW-DF2 was 30% off, mostly too low, and misses). Without Au and Ag r²SCAN+rVV10's error is 32%, which would miss. The 31 on bare oxides and graphite were 18% off, which passes (rev-vdW-DF2 was 29% off, and misses). The 20 prefactors of desorption were 1.5 decades off, mostly too high, which only just passes, but is no better than guessing one value for all. The 16 free-energy barriers to a first reaction on metals were 26% off, mostly too low, which misses (rev-vdW-DF2 was 26% off, mostly too low, and misses). The 14 free-energy barriers to a layer's decomposition on metals were 51% off, mostly too high, which misses, and is no better than guessing one value for all (rev-vdW-DF2 was 50% off, and misses). The worst was four times too high, in a perfect layer that left its fragments no free site, and 3 more layers gave no value. The 10 chances that a precursor reacts at a collision were 4.2 decades off, too high in 8, which misses, and is no better than guessing one value for all (rev-vdW-DF2 was 4.0 decades off, too high in 8, and misses). About half of those references are our estimates from the dose that saturates a face, whereas the calculation is for its best site. The 12 chances that H₂ or CH₄ reacts at a collision with a metal were 1.6 decades off, too high in 12, which passes (rev-vdW-DF2 was 1.0 decades off, too high in 10, and passes). The 43 full layers' densities were 27% off, which misses. On metals the outcome was right for 42 of 43 molecules that react on heating, and 18 of 27 that leave whole, which misses. Another 5 of its slowest cases hadn't ended. No rate was checked for a precursor of Mo, Ru or Hf, on a native oxide, or for any precursor on a layer. These are calculated steps on ideal slabs, and no forecast of whether or where a film grows, even where the methods agree. A rule that we built on such steps called 22 of 50 published cases of selective deposition rightly (44%), where always saying “no selectivity” gets 25."], "members": [{"member": "amorphous SiO₂ with 4.1 OH per nm²", "note": "O–H* + AlHMe₂ → O–AlHMe* + CH₄. No result was reached for exchange of its H with the face's O–H, which might be fast.", "r²SCAN+rVV10": -1.03, "rev-vdW-DF2": -0.86, "optB88-vdW": -0.92, "HSE06-D3(BJ)": -0.95, "ωB97M-V": -0.74}, {"member": "amorphous Si₃N₄ with 4.3 NH₂ and 4.3 NH per nm²", "note": "N–H* + AlHMe₂ → N–AlMe₂* + H₂.", "r²SCAN+rVV10": -1.15, "rev-vdW-DF2": -1.01, "optB88-vdW": -1.12, "HSE06-D3(BJ)": -1.18, "ωB97M-V": -0.92}, {"member": "bare Cu(111)", "note": "AlHMe₂ → AlMe₂* + H*. A path with no barrier was found."}, {"member": "bare Ru(0001)", "note": "AlHMe₂ → AlHMe* + Me*. A path with no barrier was found."}, {"member": "bare TiN(100)", "note": "AlHMe₂ → C₂H₆Al* + H*, by C–H scission, on the face's metal atoms. Another reaction is quicker, but mostly turns back (AlHMe₂ → C₂H₆Al* + H*, by C–H scission, with the H going to the face's N).", "r²SCAN+rVV10": -0.74, "rev-vdW-DF2": -0.39, "optB88-vdW": -0.47}, {"member": "methylated amorphous SiO₂ (a model of SiOCH), with 2.8 Si–CH₃ and 1.4 OH per nm²", "note": "O–H* + AlHMe₂ → O–AlMe₂* + H₂.", "r²SCAN+rVV10": -0.75, "rev-vdW-DF2": -0.64, "optB88-vdW": -0.78, "HSE06-D3(BJ)": -0.76, "ωB97M-V": -0.59}], "agreement": {"margin": 0.03, "all methods": {"on_each_member's_sign": {"agree": 4, "disagree": 0}, "on_each_pair's_order": {"agree": 5, "disagree": 0, "too_close_to_tell": 1}}, "rev-vdW-DF2 against r²SCAN+rVV10": {"on_each_member's_sign": {"agree": 4, "disagree": 0}, "on_each_pair's_order": {"agree": 5, "disagree": 0, "too_close_to_tell": 1}, "mean_difference": 0.192, "mean_absolute_difference_as_percent_of_the_mean_size": 21.0, "mean_absolute_difference_in_changes_between_members_as_percent_of_their_mean_size": 49.7}, "optB88-vdW against r²SCAN+rVV10": {"on_each_member's_sign": {"agree": 4, "disagree": 0}, "on_each_pair's_order": {"agree": 5, "disagree": 0, "too_close_to_tell": 1}, "mean_difference": 0.095, "mean_absolute_difference_as_percent_of_the_mean_size": 12.0, "mean_absolute_difference_in_changes_between_members_as_percent_of_their_mean_size": 64.9}, "HSE06-D3(BJ) against r²SCAN+rVV10": {"on_each_member's_sign": {"agree": 3, "disagree": 0}, "on_each_pair's_order": {"agree": 3, "disagree": 0}, "mean_difference": 0.0133, "mean_absolute_difference_as_percent_of_the_mean_size": 4.1, "mean_absolute_difference_in_changes_between_members_as_percent_of_their_mean_size": 27.5}, "ωB97M-V against r²SCAN+rVV10": {"on_each_member's_sign": {"agree": 3, "disagree": 0}, "on_each_pair's_order": {"agree": 3, "disagree": 0}, "mean_difference": 0.227, "mean_absolute_difference_as_percent_of_the_mean_size": 23.2, "mean_absolute_difference_in_changes_between_members_as_percent_of_their_mean_size": 32.5}}}, {"quantity": "the fastest reaction's barrier from the bound molecule, in eV", "methods_and_checks": ["Plane-wave PAW DFT on slabs in the DFT code. Learned potentials proposed the structures, r²SCAN+rVV10 converged them, and any other method is a single point on those. Energies have no zero-point terms. The fastest of the searched reactions is taken for each member, by transition-state theory at 250 °C and 10 Pa, so its sort can change along the series. No rate can exceed the gas's collisions with a site. A star marks what is bound to the surface, and an amorphous face is one small patch, whose sites may not be typical. A product can fall back until its by-product leaves, or until a further step uses it up, which is assumed to take a second. An H atom that splits off an arriving molecule on a metal is assumed not to return. This method's transition states missed our check against measurements: r²SCAN+rVV10 put 18 of 19, mostly of small molecules on silicon and metals, lower against the gas than experiments do, and was off by 0.38 eV on average (76% of their mean size, or 3.7 decades in a rate at 250 °C), and rev-vdW-DF2 by 0.30 eV (59%). A second check judged r²SCAN+rVV10's mean errors by pass marks that we fixed beforehand. Its measurements are mostly of small molecules, and its desorptions mostly of weakly bound ones, near 200 K. The 55 free-energy barriers to desorption from metals were 22% off, mostly too high, which passes, but is no better than guessing one value for all (rev-vdW-DF2 was 30% off, mostly too low, and misses). Without Au and Ag r²SCAN+rVV10's error is 32%, which would miss. The 31 on bare oxides and graphite were 18% off, which passes (rev-vdW-DF2 was 29% off, and misses). The 20 prefactors of desorption were 1.5 decades off, mostly too high, which only just passes, but is no better than guessing one value for all. The 16 free-energy barriers to a first reaction on metals were 26% off, mostly too low, which misses (rev-vdW-DF2 was 26% off, mostly too low, and misses). The 14 free-energy barriers to a layer's decomposition on metals were 51% off, mostly too high, which misses, and is no better than guessing one value for all (rev-vdW-DF2 was 50% off, and misses). The worst was four times too high, in a perfect layer that left its fragments no free site, and 3 more layers gave no value. The 10 chances that a precursor reacts at a collision were 4.2 decades off, too high in 8, which misses, and is no better than guessing one value for all (rev-vdW-DF2 was 4.0 decades off, too high in 8, and misses). About half of those references are our estimates from the dose that saturates a face, whereas the calculation is for its best site. The 12 chances that H₂ or CH₄ reacts at a collision with a metal were 1.6 decades off, too high in 12, which passes (rev-vdW-DF2 was 1.0 decades off, too high in 10, and passes). The 43 full layers' densities were 27% off, which misses. On metals the outcome was right for 42 of 43 molecules that react on heating, and 18 of 27 that leave whole, which misses. Another 5 of its slowest cases hadn't ended. No rate was checked for a precursor of Mo, Ru or Hf, on a native oxide, or for any precursor on a layer. These are calculated steps on ideal slabs, and no forecast of whether or where a film grows, even where the methods agree. A rule that we built on such steps called 22 of 50 published cases of selective deposition rightly (44%), where always saying “no selectivity” gets 25."], "members": [{"member": "amorphous SiO₂ with 4.1 OH per nm²", "note": "O–H* + AlHMe₂ → O–AlHMe* + CH₄. No result was reached for exchange of its H with the face's O–H, which might be fast.", "r²SCAN+rVV10": 0.35, "rev-vdW-DF2": 0.34, "optB88-vdW": 0.38, "HSE06-D3(BJ)": 0.41, "ωB97M-V": 0.52}, {"member": "amorphous Si₃N₄ with 4.3 NH₂ and 4.3 NH per nm²", "note": "N–H* + AlHMe₂ → N–AlMe₂* + H₂.", "r²SCAN+rVV10": 0.72, "rev-vdW-DF2": 0.69, "optB88-vdW": 0.72, "HSE06-D3(BJ)": 0.81, "ωB97M-V": 0.96}, {"member": "bare TiN(100)", "note": "AlHMe₂ → C₂H₆Al* + H*, by C–H scission, on the face's metal atoms. Another reaction is quicker, but mostly turns back (AlHMe₂ → C₂H₆Al* + H*, by C–H scission, with the H going to the face's N).", "r²SCAN+rVV10": 1.84, "rev-vdW-DF2": 1.84, "optB88-vdW": 1.84}, {"member": "methylated amorphous SiO₂ (a model of SiOCH), with 2.8 Si–CH₃ and 1.4 OH per nm²", "note": "O–H* + AlHMe₂ → O–AlMe₂* + H₂.", "r²SCAN+rVV10": 0.38, "rev-vdW-DF2": 0.37, "optB88-vdW": 0.37, "HSE06-D3(BJ)": 0.4, "ωB97M-V": 0.52}], "agreement": {"margin": 0.03, "all methods": {"on_each_member's_sign": {"agree": 4, "disagree": 0}, "on_each_pair's_order": {"agree": 5, "disagree": 0, "too_close_to_tell": 1}}, "rev-vdW-DF2 against r²SCAN+rVV10": {"on_each_member's_sign": {"agree": 4, "disagree": 0}, "on_each_pair's_order": {"agree": 5, "disagree": 0, "too_close_to_tell": 1}, "mean_difference": -0.0125, "mean_absolute_difference_as_percent_of_the_mean_size": 1.5, "mean_absolute_difference_in_changes_between_members_as_percent_of_their_mean_size": 1.9}, "optB88-vdW against r²SCAN+rVV10": {"on_each_member's_sign": {"agree": 4, "disagree": 0}, "on_each_pair's_order": {"agree": 5, "disagree": 0, "too_close_to_tell": 1}, "mean_difference": 0.005, "mean_absolute_difference_as_percent_of_the_mean_size": 1.2, "mean_absolute_difference_in_changes_between_members_as_percent_of_their_mean_size": 2.5}, "HSE06-D3(BJ) against r²SCAN+rVV10": {"on_each_member's_sign": {"agree": 3, "disagree": 0}, "on_each_pair's_order": {"agree": 2, "disagree": 0, "too_close_to_tell": 1}, "mean_difference": 0.0567, "mean_absolute_difference_as_percent_of_the_mean_size": 11.7, "mean_absolute_difference_in_changes_between_members_as_percent_of_their_mean_size": 18.9}, "ωB97M-V against r²SCAN+rVV10": {"on_each_member's_sign": {"agree": 3, "disagree": 0}, "on_each_pair's_order": {"agree": 2, "disagree": 0, "too_close_to_tell": 1}, "mean_difference": 0.183, "mean_absolute_difference_as_percent_of_the_mean_size": 37.9, "mean_absolute_difference_in_changes_between_members_as_percent_of_their_mean_size": 27.0}}}, {"quantity": "the fastest reaction's effective free-energy barrier G at 250 °C and 10 Pa, in eV, such that its rate for a site is (kT/h) exp(−G/kT)", "methods_and_checks": ["Plane-wave PAW DFT on slabs in the DFT code. Learned potentials proposed the structures, r²SCAN+rVV10 converged them, and any other method is a single point on those. Energies have no zero-point terms. The fastest of the searched reactions is taken for each member, by transition-state theory at 250 °C and 10 Pa, so its sort can change along the series. No rate can exceed the gas's collisions with a site. A star marks what is bound to the surface, and an amorphous face is one small patch, whose sites may not be typical. A product can fall back until its by-product leaves, or until a further step uses it up, which is assumed to take a second. An H atom that splits off an arriving molecule on a metal is assumed not to return. This method's transition states missed our check against measurements: r²SCAN+rVV10 put 18 of 19, mostly of small molecules on silicon and metals, lower against the gas than experiments do, and was off by 0.38 eV on average (76% of their mean size, or 3.7 decades in a rate at 250 °C), and rev-vdW-DF2 by 0.30 eV (59%). A second check judged r²SCAN+rVV10's mean errors by pass marks that we fixed beforehand. Its measurements are mostly of small molecules, and its desorptions mostly of weakly bound ones, near 200 K. The 55 free-energy barriers to desorption from metals were 22% off, mostly too high, which passes, but is no better than guessing one value for all (rev-vdW-DF2 was 30% off, mostly too low, and misses). Without Au and Ag r²SCAN+rVV10's error is 32%, which would miss. The 31 on bare oxides and graphite were 18% off, which passes (rev-vdW-DF2 was 29% off, and misses). The 20 prefactors of desorption were 1.5 decades off, mostly too high, which only just passes, but is no better than guessing one value for all. The 16 free-energy barriers to a first reaction on metals were 26% off, mostly too low, which misses (rev-vdW-DF2 was 26% off, mostly too low, and misses). The 14 free-energy barriers to a layer's decomposition on metals were 51% off, mostly too high, which misses, and is no better than guessing one value for all (rev-vdW-DF2 was 50% off, and misses). The worst was four times too high, in a perfect layer that left its fragments no free site, and 3 more layers gave no value. The 10 chances that a precursor reacts at a collision were 4.2 decades off, too high in 8, which misses, and is no better than guessing one value for all (rev-vdW-DF2 was 4.0 decades off, too high in 8, and misses). About half of those references are our estimates from the dose that saturates a face, whereas the calculation is for its best site. The 12 chances that H₂ or CH₄ reacts at a collision with a metal were 1.6 decades off, too high in 12, which passes (rev-vdW-DF2 was 1.0 decades off, too high in 10, and passes). The 43 full layers' densities were 27% off, which misses. On metals the outcome was right for 42 of 43 molecules that react on heating, and 18 of 27 that leave whole, which misses. Another 5 of its slowest cases hadn't ended. No rate was checked for a precursor of Mo, Ru or Hf, on a native oxide, or for any precursor on a layer. These are calculated steps on ideal slabs, and no forecast of whether or where a film grows, even where the methods agree. A rule that we built on such steps called 22 of 50 published cases of selective deposition rightly (44%), where always saying “no selectivity” gets 25."], "members": [{"member": "amorphous SiO₂ with 4.1 OH per nm²", "note": "O–H* + AlHMe₂ → O–AlHMe* + CH₄. In r²SCAN+rVV10 that rate is 10^4.5 s⁻¹. No result was reached for exchange of its H with the face's O–H, which might be fast.", "r²SCAN+rVV10": 0.89, "rev-vdW-DF2": 0.89, "optB88-vdW": 0.89, "HSE06-D3(BJ)": 0.89, "ωB97M-V": 0.89}, {"member": "amorphous Si₃N₄ with 4.3 NH₂ and 4.3 NH per nm²", "note": "N–H* + AlHMe₂ → N–AlMe₂* + H₂. In r²SCAN+rVV10 that rate is 10^4.5 s⁻¹.", "r²SCAN+rVV10": 0.89, "rev-vdW-DF2": 0.89, "optB88-vdW": 0.89, "HSE06-D3(BJ)": 0.89, "ωB97M-V": 0.91}, {"member": "bare Cu(111)", "note": "AlHMe₂ → AlMe₂* + H*. A path with no barrier was found. In r²SCAN+rVV10 that rate is 10^4.5 s⁻¹.", "r²SCAN+rVV10": 0.89, "rev-vdW-DF2": 0.89, "optB88-vdW": 0.89}, {"member": "bare Ru(0001)", "note": "AlHMe₂ → AlHMe* + Me*. A path with no barrier was found. In r²SCAN+rVV10 that rate is 10^4.5 s⁻¹. Even unreacted, the molecule stays bound for over a second.", "r²SCAN+rVV10": 0.89, "rev-vdW-DF2": 0.89, "optB88-vdW": 0.89}, {"member": "bare TiN(100)", "note": "AlHMe₂ → C₂H₆Al* + H*, by C–H scission, on the face's metal atoms. Another reaction is quicker, but mostly turns back (AlHMe₂ → C₂H₆Al* + H*, by C–H scission, with the H going to the face's N). No value is given, since a reaction is crossed far faster than any lasts, so that the rate would rest on what happens next. Even unreacted, the molecule stays bound for over a second."}, {"member": "methylated amorphous SiO₂ (a model of SiOCH), with 2.8 Si–CH₃ and 1.4 OH per nm²", "note": "O–H* + AlHMe₂ → O–AlMe₂* + H₂. In r²SCAN+rVV10 that rate is 10^4.5 s⁻¹.", "r²SCAN+rVV10": 0.89, "rev-vdW-DF2": 0.89, "optB88-vdW": 0.89, "HSE06-D3(BJ)": 0.89, "ωB97M-V": 0.9}], "agreement": {"margin": 0.05, "all methods": {"on_each_member's_sign": {"agree": 5, "disagree": 0}, "on_each_pair's_order": {"agree": 0, "disagree": 0, "too_close_to_tell": 10}}, "rev-vdW-DF2 against r²SCAN+rVV10": {"on_each_member's_sign": {"agree": 5, "disagree": 0}, "on_each_pair's_order": {"agree": 0, "disagree": 0, "too_close_to_tell": 10}, "mean_difference": 0.0, "mean_absolute_difference_as_percent_of_the_mean_size": 0.0, "mean_absolute_difference_in_changes_between_members_as_percent_of_their_mean_size": null}, "optB88-vdW against r²SCAN+rVV10": {"on_each_member's_sign": {"agree": 5, "disagree": 0}, "on_each_pair's_order": {"agree": 0, "disagree": 0, "too_close_to_tell": 10}, "mean_difference": 0.0, "mean_absolute_difference_as_percent_of_the_mean_size": 0.0, "mean_absolute_difference_in_changes_between_members_as_percent_of_their_mean_size": null}, "HSE06-D3(BJ) against r²SCAN+rVV10": {"on_each_member's_sign": {"agree": 3, "disagree": 0}, "on_each_pair's_order": {"agree": 0, "disagree": 0, "too_close_to_tell": 3}, "mean_difference": 0.0, "mean_absolute_difference_as_percent_of_the_mean_size": 0.0, "mean_absolute_difference_in_changes_between_members_as_percent_of_their_mean_size": null}, "ωB97M-V against r²SCAN+rVV10": {"on_each_member's_sign": {"agree": 3, "disagree": 0}, "on_each_pair's_order": {"agree": 0, "disagree": 0, "too_close_to_tell": 3}, "mean_difference": 0.01, "mean_absolute_difference_as_percent_of_the_mean_size": 1.1, "mean_absolute_difference_in_changes_between_members_as_percent_of_their_mean_size": null}}}]}